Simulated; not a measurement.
{"formula": "Fe2VSn", "space_group": "Fm-3m", "property": "surface energy and work function", "of": {"face": "(1 1 1)", "termination": "half a plane of Sn, with Fe at 0.87 Å beneath it as cut"}, "method": {"name": "r²SCAN on a slab", "program": "dft", "known_error": "In our r²SCAN tests on four faces of Fe and Ni, work functions were 0.25 to 1.0 eV too low, and Fe's mean surface energy matched measurement; other magnets' are untested."}, "notes": ["The slab was started in the crystal's magnetic order, and no other was tried at the face.", "The surface stress is rough: in our test on one face of a metal, it went from 0.8 to 1.9 N/m with the mesh and the thickness.", "The moments are sizes, for each element's outermost atoms, however deep those lie. Each is within a sphere whose radius is about 0.4 of its atom's shortest bond, so a change in that bond at the face changes the value by that alone.", "The cut leaves half of one plane on each side, and a face that ends in a whole plane can have very different values.", "The slab is bare and stoichiometric. A learned potential (PET-OMat) chose its cut and starting positions, from which r²SCAN relaxed it. A reconstruction may have been missed, and no other thickness was tried.", "The values leave out spin–orbit coupling.", "The remaining notes are on the crystal's structure and ground state.", "r²SCAN puts the magnetic metals Cr, Fe and Co too low in energy beside many of their compounds, so one that has been made can seem unstable, most of all where that element is among its competing phases. r²SCAN puts grey tin, the reference for Sn, about 0.1 eV per atom too far below white tin, the metal (against the real difference in Mehl et al., arXiv:2010.07168). So a metal's formation energy can be about 0.1 eV too high for each Sn atom, as our fit to measured intermetallics also finds, with a wide scatter. That changes its energy above the hull only where elemental Sn is a competing phase.", "r²SCAN can give a metal moments that are too large, or that the real one lacks, and can choose the wrong order."], "caution": "The crystal's structure or ground state is in some doubt; see the notes after the results.", "structure": {"cell": {"a": 6.038}, "sites": [["Fe", "8c", 0.25, 0.25, 0.25], ["V", "4a", 0, 0, 0], ["Sn", "4b", 0.5, 0.5, 0.5]], "relaxed_in": "r²SCAN", "starting_structure": "a measured one from the Crystallography Open Database", "slab": {"atoms": 48, "thickness_A": 10.5, "surface_cell": {"a": 7.33, "b": 8.61, "gamma": 90.0}}}, "values": {"surface_energy_J_per_m2": 1.85, "work_function_eV": 4.47, "tensile_surface_stress_averaged_over_directions_N_per_m": 2.2, "outer_atoms_move_out_from_slab_middle_A": {"Sn": -0.04}, "moment_within_spheres_of_topmost_atoms_μB": {"Fe": 2.95}, "their_moment_within_spheres_in_the_crystal_μB": {"Fe": 2.21}}, "ground_state": {"method": "r²SCAN", "program": "dft", "energy_above_hull_meV_per_atom": 142, "magnetic_order": "antiferromagnetic"}, "notes_on_the_results": {"notes": ["The cut breaks 25.3 Fe–Sn (2.61 Å), 19.0 Fe–Fe (2.97 to 3.05 Å), 19.0 V–Sn (2.97 to 3.05 Å) and 12.7 Fe–V (2.61 Å) bonds per nm², for the two new faces together.", "Another cut of this face gives 1.93 J/m², as the mean of its two sides.", "The remaining notes are on the crystal's structure and ground state.", "In its magnetic order, a distortion strains the crystal by up to 1.8%, which is averaged out in the structure that is given."]}, "run_times": {"this_property": ["The learned potential PET-OMat, first guess at the structure, which DFT may not use (8 atoms): 6 s on 4 vCPUs (AMD EPYC).", "The learned potential PET-OMat, screening and relaxations of candidate slabs, 3 runs (at most 96 atoms): from 37 s (1 face) to 2.5 min (8 faces) on 16 vCPUs (Intel Xeon), summing to 4.0 min.", "r²SCAN relaxation in a fixed cell, 4 runs (spin-polarised, cell with vacuum): from 63 s (24 atoms, 63 k-points, 6 steps) to 7.3 min (48 atoms, 25 k-points, 7 steps) on 16 vCPUs (Intel Xeon), summing to 14 min.", "r²SCAN single point, 8 runs (spin-polarised): from 41 s (8 atoms, 2,080 k-points) to 4.4 min (48 atoms, 56 k-points, cell with vacuum) on 16 vCPUs (Intel Xeon), summing to 15 min.", "Together these used 8.8 vCPU-hours.", "These runs were for 4 cuts of its faces together."]}}